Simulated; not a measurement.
{"material": "amorphous SiO₂/largely crystalline HfO₂ with an oxide layer of 50% Sm and 50% Sr", "family": "dipole layers between amorphous silica and largely crystalline hafnia", "design": {"dopant": "Sm", "codopant": "Sr", "share": 50}, "added_cations_1e14_per_cm2": {"Sm": 3.63, "Sr": 3.63}, "method": "Learned potentials made this structure. NEP89 quenched the two films, and PET-MAD relaxed them, and then, with every mass set to 25 u, melted the middle of the stack at 5000 K, held it at 3200 K for 4.5 ps, cooled it to 1400 K in 9 ps and then to 100 K, and relaxed it. r²SCAN in our DFT code at 500 eV (PAW, Γ point, dipole correction) then relaxed it for up to 12 steps, towards 0.12 eV/Å. Atoms tagged 0 stayed where the potentials put them, and those tagged 2 moved as one body. The undoped stacks' and crystalline oxides' values were calculated beforehand in our DFT code, with the same PAW files. A threshold shift is the vacuum step of a blank, which is the same stack with a layer of HfO₂, less this stack's. The learned potential is poor for open 4f shells, so it melted Y in place of Sm, and only the DFT relaxation tells the two apart. There Sm is trivalent, with its 4f electrons held in the core, so their levels are left out of the gap.", "check_against_measurements": "This method missed its check: for six elements, differences between mean shifts were 0.32 V off, where 0.25 was allowed and predicting no change gives 0.44. That supports a large change's direction, and not its size. The other quantities are unchecked. No measured shift was compared for Sm. Measured with Sr alone, in other stacks: the most negative of five caps of unknown dose (Kirsch et al., Applied Physics Letters, 2008), whose shifts were 0.25 to 0.6 V in size (Sivasubramani et al., VLSI Symposium 2007).", "limits": "There is no silicon channel, gate metal or fixed charge, and the layer was put at the interface by hand. The potentials have no explicit long-range electrostatics. PET-MAD's energies favour large dipoles more than r²SCAN's do, so it probably exaggerates differences between layers. The slab's free faces can set its gap. The melt's height is fixed by an assumed volume for each oxide, which the added thickness mostly repeats.", "note": "This is one small glass. Its step scatters from glass to glass by 0.6 to 1.2 V, depending on the layer, so only the mean of many is a prediction. A state's shares are as our DFT code divides it among the atoms, and another division would give other shares.", "caution": "Some of these results are doubtful; see the notes after them.", "zero_of_the_shifts": "The blank only adds HfO₂ to HfO₂, which should shift nothing, yet its vacuum step lies 0.26 ± 0.05 V from that of the stack with no layer, for an unknown cause. So the zero of these shifts is unsure by about that much, and those from the blank were mostly more negative than the measured ones.", "threshold_shift_of_all_cells_V": {"mean": -0.923, "standard_error": 0.067, "cells": 128, "mean_from_the_stack_with_no_layer": -0.659}, "r2SCAN": {"vacuum_step_hafnia_less_silica_eV": -1.563, "slab_gap_eV": 3.522, "highest_filled_state_shares": {"Si": 0.03, "O": 0.95, "Hf": 0.0, "Sm": 0.01, "Sr": 0.01}, "lowest_empty_state_shares": {"Si": 0.0, "O": 0.4, "Hf": 0.59, "Sm": 0.0, "Sr": 0.0}, "threshold_shift_V": 0.037, "largest_force_left_eV_per_angstrom": 0.102, "dopants": {"Sm": {"effective_coordination_number": 5.57, "oxygen_bond_angstrom": 2.342, "share_of_its_oxygens_on_Si": 0.59, "share_of_its_oxygens_on_Hf": 0.45}, "Sr": {"effective_coordination_number": 5.71, "oxygen_bond_angstrom": 2.579, "share_of_its_oxygens_on_Si": 0.61, "share_of_its_oxygens_on_Hf": 0.57}}, "Si_O_Si_bridges": 40, "oxygens_on_one_Si": 17, "O_O_bonds": 0}, "structure_from_the_learned_potentials": {"cell_angstrom": [10.5, 10.5, 29.0], "elements": "Si Si O O Si O Si O Si Si O O O O O O Si O O Si O O Si O O O O O Si O O O O Si O O Si Si O O Si O Si Si O O Si Si O O O O O O Si O O O O O O O Si O O Si O Si Si O O Si O O O Hf Hf O Hf Hf O Hf Hf O O O O O O Hf O O O O O O O O O Hf Hf O O O Hf Hf O O O Hf O O O O Hf O Hf O O Hf Hf O Hf Hf Hf Hf O O O O O Hf O Hf O O O O O Hf O O O Hf O Sm O Sm Sr Sr O O O O O Sr Sr O O Sm Sm O", "tags": "101011110001111000100001101100000001100111100011101010011100011000010001112212221112122122111221222121121112122221211122121121211122221121211122111111111111111111", "positions_angstrom": [[8.242, 5.426, 13.41], [3.743, 7.962, 6.047], [2.15, 8.227, 15.941], [6.683, 7.696, 7.942], [8.718, 8.176, 12.052], [1.204, 7.783, 9.4], [5.682, 7.258, 16.887], [2.701, 5.629, 9.085], [7.82, 4.75, 7.1], [2.595, 2.684, 7.376], [5.491, 1.182, 6.213], [3.695, 2.234, 15.816], [9.389, 9.641, 12.409], [3.826, 3.847, 13.187], [5.989, 9.552, 10.043], [7.615, 5.301, 8.618], [2.109, 6.927, 8.356], [10.08, 1.79, 8.213], [6.122, 6.84, 10.335], [6.416, 6.373, 8.826], [4.412, 10.348, 8.175], [3.906, 3.559, 7.695], [4.159, 0.345, 6.639], [6.43, 8.51, 16.111], [7.139, 8.47, 12.088], [9.396, 4.462, 6.936], [2.676, 6.07, 13.152], [4.494, 1.099, 10.544], [6.806, 7.455, 6.33], [1.114, 6.364, 7.224], [6.284, 1.548, 8.71], [2.072, 2.208, 8.812], [2.573, 7.153, 5.195], [4.028, 4.717, 8.816], [5.128, 5.672, 8.163], [10.419, 3.26, 10.41], [10.174, 8.367, 9.459], [6.64, 1.864, 7.144], [7.368, 5.939, 6.074], [1.34, 3.611, 12.631], [2.4, 4.555, 13.648], [8.967, 6.971, 13.132], [0.141, 0.038, 11.526], [9.496, 8.738, 6.402], [3.752, 9.564, 5.747], [1.523, 3.654, 6.703], [3.432, 0.955, 14.878], [0.585, 2.08, 9.471], [4.331, 4.2, 10.335], [0.493, 5.216, 5.007], [9.244, 4.299, 12.644], [6.892, 3.44, 6.867], [1.926, 4.353, 15.173], [9.544, 8.254, 7.963], [1.056, 6.641, 5.632], [9.255, 7.631, 10.591], [10.243, 9.878, 10.039], [1.148, 1.125, 10.695], [3.296, 7.754, 7.611], [2.926, 1.389, 6.486], [8.011, 1.134, 6.747], [1.194, 10.093, 12.697], [10.315, 3.25, 12.072], [10.473, 7.84, 5.45], [5.292, 7.533, 5.714], [9.605, 1.288, 6.719], [10.063, 10.273, 6.337], [5.313, 0.405, 9.408], [0.107, 3.94, 5.999], [7.954, 8.522, 5.86], [10.096, 2.412, 5.61], [5.885, 8.335, 11.092], [5.326, 3.986, 18.329], [8.83, 8.533, 19.585], [1.947, 4.052, 22.176], [8.666, 0.551, 23.558], [8.683, 1.631, 16.548], [4.665, 7.557, 21.983], [3.42, 0.553, 23.568], [6.081, 2.303, 22.457], [8.511, 5.37, 19.609], [1.968, 0.645, 19.811], [10.471, 0.496, 14.246], [9.917, 4.055, 21.972], [0.802, 2.252, 20.385], [9.916, 0.554, 21.976], [4.716, 2.307, 23.934], [5.967, 9.01, 20.299], [4.666, 0.557, 21.98], [0.833, 5.803, 22.458], [6.968, 0.369, 18.455], [6.939, 6.794, 17.843], [4.932, 6.152, 16.059], [9.915, 7.554, 21.973], [1.946, 7.555, 22.178], [4.492, 0.26, 17.904], [9.964, 2.306, 23.932], [7.524, 9.304, 23.982], [7.523, 5.799, 23.987], [5.981, 10.404, 16.641], [6.081, 9.303, 22.46], [10.138, 2.217, 15.304], [6.811, 1.367, 15.712], [2.273, 2.304, 23.993], [0.246, 7.636, 19.503], [7.443, 7.122, 19.712], [3.709, 0.965, 13.319], [2.274, 9.304, 23.992], [0.662, 9.594, 20.319], [3.418, 7.554, 23.569], [7.195, 0.553, 22.166], [4.666, 4.061, 21.982], [1.946, 0.554, 22.179], [3.489, 2.038, 19.799], [0.833, 2.303, 22.461], [5.996, 2.413, 20.33], [2.91, 9.318, 17.297], [5.925, 5.886, 20.37], [9.965, 9.3, 23.932], [8.67, 7.55, 23.559], [10.312, 3.992, 19.742], [7.522, 2.301, 23.981], [5.211, 0.487, 19.724], [3.982, 7.649, 19.907], [0.832, 9.303, 22.461], [4.219, 3.939, 19.91], [7.196, 4.053, 22.167], [3.363, 5.727, 19.694], [0.902, 3.903, 18.101], [9.189, 10.225, 15.461], [7.192, 7.551, 22.174], [3.418, 4.053, 23.568], [9.964, 5.801, 23.929], [8.669, 4.051, 23.557], [0.619, 5.81, 20.352], [7.87, 3.329, 17.346], [4.715, 5.804, 23.944], [9.985, 1.619, 12.454], [2.272, 5.804, 23.989], [7.238, 3.797, 19.126], [2.207, 7.949, 18.809], [9.772, 1.021, 18.009], [4.717, 9.306, 23.938], [6.078, 5.801, 22.465], [1.843, 0.429, 17.87], [3.255, 2.261, 11.652], [6.746, 5.303, 12.807], [4.76, 5.613, 12.052], [2.902, 8.535, 13.595], [5.867, 3.905, 15.73], [4.572, 7.952, 11.918], [3.482, 9.74, 20.037], [1.79, 0.652, 15.118], [4.605, 7.995, 17.945], [4.148, 10.09, 15.529], [8.861, 7.519, 15.938], [2.11, 6.02, 17.056], [10.384, 7.058, 17.731], [8.201, 5.331, 14.997], [8.938, 0.378, 19.795], [1.541, 2.527, 16.52], [8.699, 2.685, 19.891]]}, "structure_after_r2SCAN": {"cell_angstrom": [10.5, 10.5, 29.0], "elements": "Si Si O O Si O Si O Si Si O O O O O O Si O O Si O O Si O O O O O Si O O O O Si O O Si Si O O Si O Si Si O O Si Si O O O O O O Si O O O O O O O Si O O Si O Si Si O O Si O O O Hf Hf O Hf Hf O Hf Hf O O O O O O Hf O O O O O O O O O Hf Hf O O O Hf Hf O O O Hf O O O O Hf O Hf O O Hf Hf O Hf Hf Hf Hf O O O O O Hf O Hf O O O O O Hf O O O Hf O Sm O Sm Sr Sr O O O O O Sr Sr O O Sm Sm O", "tags": "101011110001111000100001101100000001100111100011101010011100011000010001112212221112122122111221222121121112122221211122121121211122221121211122111111111111111111", "positions_angstrom": [[8.226, 5.261, 13.395], [3.743, 7.962, 6.047], [2.254, 8.08, 15.82], [6.683, 7.696, 7.942], [8.741, 8.036, 12.047], [1.208, 7.809, 9.387], [5.813, 7.099, 16.698], [2.708, 5.638, 9.099], [7.82, 4.75, 7.1], [2.595, 2.684, 7.376], [5.491, 1.182, 6.213], [3.656, 2.093, 15.747], [9.468, 9.45, 12.479], [3.741, 3.786, 13.185], [6.086, 9.496, 9.97], [7.615, 5.301, 8.618], [2.109, 6.927, 8.356], [10.08, 1.79, 8.213], [6.15, 6.817, 10.338], [6.416, 6.373, 8.826], [4.412, 10.348, 8.175], [3.906, 3.559, 7.695], [4.159, 0.345, 6.639], [6.531, 8.315, 15.856], [7.181, 8.415, 12.066], [9.396, 4.462, 6.936], [2.542, 5.997, 13.091], [4.598, 0.987, 10.583], [6.806, 7.455, 6.33], [1.114, 6.364, 7.224], [6.284, 1.548, 8.71], [2.072, 2.208, 8.812], [2.573, 7.153, 5.195], [4.028, 4.717, 8.816], [5.128, 5.672, 8.163], [10.406, 3.189, 10.398], [10.155, 8.331, 9.458], [6.64, 1.864, 7.144], [7.368, 5.939, 6.074], [1.252, 3.499, 12.627], [2.297, 4.478, 13.6], [8.947, 6.791, 13.083], [0.124, -0.015, 11.481], [9.496, 8.738, 6.402], [3.752, 9.564, 5.747], [1.523, 3.654, 6.703], [3.428, 0.822, 14.803], [0.584, 2.041, 9.451], [4.332, 4.149, 10.3], [0.493, 5.216, 5.007], [9.152, 4.103, 12.61], [6.892, 3.44, 6.867], [1.828, 4.276, 15.116], [9.544, 8.254, 7.963], [1.056, 6.641, 5.632], [9.284, 7.524, 10.578], [10.104, 9.841, 10.044], [1.142, 1.023, 10.599], [3.296, 7.754, 7.611], [2.926, 1.389, 6.486], [8.011, 1.134, 6.747], [1.242, 10.033, 12.573], [10.261, 3.105, 12.047], [10.473, 7.84, 5.45], [5.292, 7.533, 5.714], [9.605, 1.288, 6.719], [10.063, 10.273, 6.337], [5.371, 0.354, 9.39], [0.107, 3.94, 5.999], [7.954, 8.522, 5.86], [10.096, 2.412, 5.61], [5.926, 8.323, 11.064], [5.475, 3.89, 18.156], [9.06, 8.424, 19.356], [2.194, 3.945, 21.995], [8.914, 0.444, 23.376], [8.657, 1.505, 16.399], [4.912, 7.449, 21.801], [3.667, 0.446, 23.386], [6.328, 2.195, 22.276], [8.752, 5.322, 19.392], [2.241, 0.529, 19.687], [10.457, 0.253, 14.185], [10.165, 3.948, 21.79], [0.981, 2.102, 20.202], [10.164, 0.447, 21.794], [4.963, 2.199, 23.752], [6.246, 8.905, 20.084], [4.913, 0.45, 21.798], [1.081, 5.696, 22.276], [7.251, 0.28, 18.096], [7.078, 6.668, 17.668], [5.006, 5.995, 15.916], [10.162, 7.447, 21.791], [2.193, 7.448, 21.996], [4.714, 0.112, 17.737], [10.211, 2.198, 23.75], [7.771, 9.197, 23.8], [7.771, 5.692, 23.805], [6.114, 10.225, 16.374], [6.328, 9.196, 22.278], [10.056, 2.022, 15.056], [6.82, 1.249, 15.452], [2.521, 2.196, 23.812], [0.459, 7.506, 19.333], [7.642, 7.066, 19.517], [3.726, 0.855, 13.257], [2.522, 9.196, 23.811], [0.896, 9.48, 20.152], [3.666, 7.446, 23.388], [7.443, 0.446, 21.985], [4.913, 3.953, 21.801], [2.193, 0.446, 21.998], [3.74, 1.901, 19.639], [1.08, 2.196, 22.28], [6.232, 2.307, 20.13], [3.058, 9.173, 17.133], [6.211, 5.712, 20.187], [10.212, 9.192, 23.751], [8.917, 7.442, 23.377], [10.499, 3.924, 19.606], [7.77, 2.193, 23.799], [5.473, 0.382, 19.504], [4.179, 7.553, 19.742], [1.08, 9.195, 22.279], [4.411, 3.828, 19.745], [7.443, 3.946, 21.986], [3.599, 5.634, 19.591], [1.195, 3.894, 18.066], [9.197, 10.022, 15.466], [7.44, 7.444, 21.992], [3.666, 3.946, 23.387], [10.212, 5.693, 23.748], [8.916, 3.943, 23.375], [0.854, 5.712, 20.208], [7.938, 3.23, 17.153], [4.963, 5.697, 23.762], [9.952, 1.441, 12.341], [2.52, 5.696, 23.807], [7.412, 3.78, 18.939], [2.414, 7.832, 18.684], [10.056, 1.209, 17.732], [4.965, 9.198, 23.757], [6.326, 5.694, 22.284], [2.005, 0.244, 17.779], [3.21, 2.173, 11.574], [6.717, 5.148, 12.845], [4.72, 5.581, 12.054], [2.894, 8.495, 13.48], [5.868, 3.725, 15.539], [4.593, 7.982, 11.87], [3.747, 9.629, 19.891], [1.802, 0.408, 15.026], [4.775, 7.872, 17.766], [4.22, 9.964, 15.401], [9.004, 7.319, 15.852], [2.334, 5.866, 16.912], [10.605, 6.906, 17.583], [8.249, 5.165, 14.978], [9.269, 0.337, 19.572], [1.431, 2.358, 16.473], [8.869, 2.657, 19.687]]}, "notes_on_the_results": {"known_limit": "Where our DFT code holds a lanthanide's 4f shell in the core, it uses pslibrary's PAW files with an added f projector. That projector was set by agreement with VASP, so a repeat in VASP isn't wholly independent. "}, "run_times": ["melt and quench of 2 cells with the learned potential PET-MAD, 64 runs (162 atoms): 2,085 to 5,682 s each on 4 vCPUs (AMD EPYC, Intel Xeon).", "r²SCAN relaxation in our DFT code, 128 runs (162 atoms): 158 to 825 s each on 16 vCPUs (AMD EPYC, Intel Xeon).", "HSE06 single point in our DFT code, 4 runs (162 atoms): 717 to 1,024 s each on 16 vCPUs (Intel Xeon)."]}